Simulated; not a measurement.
{"formula": "MgCo2O4", "space_group": "Fd-3m", "property": "relaxed structure and formation energy", "method": {"name": "r²SCAN+U (U = 2.3 eV on Co)", "program": "dft", "known_error": "On oxides and halides with a U in our tests, it missed measured formation enthalpies by 0.03 eV per atom and volumes by 1% on average. Its competing phases and elements may have used one too. Put on one zero, their energies agreed within 0.13 meV per atom in nine of ten, but about one magnetic run in fifty ended in another state."}, "notes": ["A learned potential took the relaxation's first steps, and DFT finished it. No distortion of lower symmetry was looked for, except any that an order of spins or orbitals brings, so the crystal may be unstable against one.", "The hull is built from a list of measured and predicted phases of these elements, in the same method. Most of those were relaxed by a learned potential and then loosely by DFT, which in a few left the potential's cell as it was.", "The energies of the metals with a U, and of O₂, F₂ and Cl₂, each have a shift that is fitted to measured formation enthalpies.", "The formation energy is relative to hcp Mg, Co's fitted energy and O₂'s fitted energy.", "The relaxed crystal is itself among the listed phases, one from the Materials Project.", "In a compound of low-spin Fe, Co or Ni without moments, the gap in r²SCAN+U can be too wide as well as too narrow."], "structure": {"origin_choice": 2, "cell": {"a": 8.088}, "sites": [["Mg", "8a", 0.125, 0.125, 0.125], ["Co", "16d", 0.5, 0.5, 0.5], ["O", "32e", 0.2637, 0.2637, 0.2637]], "relaxed_in": "r²SCAN+U (U = 2.3 eV on Co)", "before_relaxation": {"source": "a calculated one from the Materials Project", "space_group": "Fd-3m", "origin_choice": 2, "cell": {"a": 8.084}, "sites": [["Mg", "8a", 0.125, 0.125, 0.125], ["Co", "16d", 0.5, 0.5, 0.5], ["O", "32e", 0.2639, 0.2639, 0.2639]]}}, "values": {"formation_energy_eV_per_atom": -1.78, "energy_above_hull_meV_per_atom": 0, "band_gap_eV": 2.83, "gap_is_direct": true, "least_direct_gap_eV": 2.83, "density_g_per_cm3": 5.18, "volume_Å3_per_atom": 9.45, "magnetic_order": "none", "dimensions_of_bonding": 3, "is_polar": false, "nearest_neighbours_Å": {"Co–O": 1.92, "Mg–O": 1.94}, "neighbours": {"Mg": "4 O at 1.94 Å [MgO₄ tetrahedron]", "Co": "6 O at 1.92 Å [CoO₆ octahedron, angles 83 to 97°]", "O": "3 Co at 1.92 Å and 1 Mg at 1.94 Å"}, "shortest_distances_of_other_pairs_Å": {"Co–Co": 2.86, "Mg–Co": 3.35, "Mg–Mg": 3.5}, "lowest_mixture_of_other_formulas": [{"formula": "Mg5Co19O32", "space_group": "R3m", "share_of_atoms": 0.807, "formation_energy_eV_per_atom": -1.603, "structure_is_from": "the Materials Project"}, {"formula": "Mg6CoO8", "space_group": "Fm-3m", "share_of_atoms": 0.177, "formation_energy_eV_per_atom": -2.65, "structure_is_by_analogy": true}, {"formula": "O2", "share_of_atoms": 0.016}], "energy_above_that_mixture_meV_per_atom": -17}, "notes_on_the_results": {"notes": ["Through its 4 O, Mg shares corners with 12 Co. Through its 6 O, Co shares edges with 6 Co, and corners with 6 Mg.", "No other structure of this formula was found to lie lower.", "No lower state came from starting with parallel or opposed spins.", "Occupations of the d shells' natural orbitals, out of 1 for each spin, with U = 2.3 eV on Co: Co, 1.00 × 2, 0.99, 0.32 × 2 in both spins.", "A run that starts from free atoms' orbitals, with high parallel spins, ends instead in a metal with moments of 3.0 μB. That lies 336 meV per atom above the lowest state that a search of the orbitals finds, with both on a starting guess that a learned potential had relaxed and DFT hadn't.", "The band gap is direct, at a point near k = (0.98, 0, 0). The valence bands are as high at a point near k = (1, 0.14, 0.14), to within 0.01 eV. Here k is in the reciprocal axes of the conventional cell."]}, "run_times": {"relaxation_and_ground_state": ["r²SCAN+U single point (14 atoms, 4×4×4 k-mesh, spin-polarised): 18 s on 4 vCPUs (AMD EPYC).", "r²SCAN+U search for the lowest filling of the orbitals, 2 runs (14 atoms, spin-polarised, light settings): 2.7 min (16 k-points) and 2.8 min (3×3×3 k-mesh) on 4 vCPUs (AMD EPYC).", "r²SCAN+U single point, 17 runs: from 3 s (14 atoms, 4×4×4 k-mesh, light settings) to 46 s (14 atoms, 4×4×4 k-mesh, spin-polarised) on 4 vCPUs (AMD EPYC), summing to 5.5 min.", "r²SCAN+U relaxation (14 atoms, 4×4×4 k-mesh, 5 steps): 6 s on 4 vCPUs (AMD EPYC).", "r²SCAN+U single point with band energies, 3 runs (14 atoms, 7×7×7 k-mesh): from 6 s (bands at 11 k-points) to 8 s (bands at 34 k-points) on 4 vCPUs (AMD EPYC), summing to 21 s.", "Together these used 47 vCPU-minutes."]}}